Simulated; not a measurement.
{"material": "amorphous SiO₂/largely crystalline HfO₂ with an oxide layer of 75% Sn and 25% Lu", "family": "dipole layers between amorphous silica and largely crystalline hafnia", "design": {"dopant": "Lu", "codopant": "Sn", "share": 75}, "added_cations_1e14_per_cm2": {"Lu": 1.81, "Sn": 5.44}, "method": "Learned potentials made this structure. NEP89 quenched the two films, and PET-MAD relaxed them, and then, with every mass set to 25 u, melted the middle of the stack at 5000 K, held it at 3200 K for 4.5 ps, cooled it to 1400 K in 9 ps and then to 100 K, and relaxed it. r²SCAN at 500 eV (PAW, Γ point, dipole correction) then relaxed it for up to 12 steps, towards 0.12 eV/Å. Atoms tagged 0 stayed where the potentials put them, and those tagged 2 moved as one body. The undoped stacks' and crystalline oxides' values were calculated beforehand in the DFT code, with the same PAW files. A threshold shift is the vacuum step of a blank, which is the same stack with a layer of HfO₂, less this stack's.", "check_against_measurements": "This method missed its check: for six elements, differences between mean shifts were 0.32 V off, where 0.25 was allowed and predicting no change gives 0.44. That supports a large change's direction, and not its size. The other quantities are unchecked. No measured shift was compared for Lu. No measured shift was compared for Sn.", "limits": "There is no silicon channel, gate metal or fixed charge, and the layer was put at the interface by hand. The potentials have no explicit long-range electrostatics. PET-MAD's energies favour large dipoles more than r²SCAN's do, so it probably exaggerates differences between layers. The slab's free faces can set its gap. The melt's height is fixed by an assumed volume for each oxide, which the added thickness mostly repeats.", "note": "This is one small glass. Its step scatters from glass to glass by 0.6 to 1.2 V, depending on the layer, so only the mean of many is a prediction. A state's shares are as the DFT code divides it among the atoms, and another division would give other shares.", "zero_of_the_shifts": "The blank only adds HfO₂ to HfO₂, which should shift nothing, yet its vacuum step lies 0.26 ± 0.05 V from that of the stack with no layer, for an unknown cause. So the zero of these shifts is unsure by about that much, and those from the blank were mostly more negative than the measured ones. This layer's mean shift is negative from the blank and positive from the stack with no layer, so the calculation doesn't show which way it moves a threshold.", "threshold_shift_of_all_cells_V": {"mean": -0.09, "standard_error": 0.071, "cells": 122, "mean_from_the_stack_with_no_layer": 0.162}, "r2SCAN": {"vacuum_step_hafnia_less_silica_eV": -1.419, "slab_gap_eV": 1.738, "highest_filled_state_shares": {"O": 0.95, "Si": 0.0, "Hf": 0.05, "Sn": 0.0, "Lu": 0.0}, "lowest_empty_state_shares": {"O": 0.52, "Si": 0.03, "Hf": 0.03, "Sn": 0.42, "Lu": 0.0}, "threshold_shift_V": 0.08, "largest_force_left_eV_per_angstrom": 0.207, "dopants": {"Lu": {"effective_coordination_number": 5.35, "oxygen_bond_angstrom": 2.209, "share_of_its_oxygens_on_Si": 0.46, "share_of_its_oxygens_on_Hf": 0.69}, "Sn": {"effective_coordination_number": 4.63, "oxygen_bond_angstrom": 1.996, "share_of_its_oxygens_on_Si": 0.64, "share_of_its_oxygens_on_Hf": 0.4}}, "Si_O_Si_bridges": 37, "oxygens_on_one_Si": 22, "O_O_bonds": 0}, "structure_from_the_learned_potentials": {"cell_angstrom": [10.5, 10.5, 30.0], "elements": "O Si O O O O Si O O O Si O O O Si O O Si O Si O Si O O O Si O Si Si O Si Si O O O O Si O O O O O Si O O O O O Si Si Si Si O O O O O O O O Si O O Si Si Si O O Si O Si O Hf O O O Hf Hf Hf O O O Hf Hf O O O Hf Hf O O Hf O O O O Hf O O Hf Hf Hf O O O O O O Hf O Hf O O O O O Hf O Hf Hf O Hf O Hf O O O O O O Hf O Hf O O O O O Hf Hf O O O O O O O O O Sn Sn O Sn O O O O Sn O O O Lu Lu Sn Sn O O", "tags": "10101111011001011011101010001011110111000010000100101010010000010110110022222221112212211212111112211222112221112121212121212121221122121211121111111111111111111111111", "positions_angstrom": [[9.313, 5.23, 18.445], [9.276, 6.598, 9.105], [9.202, 2.796, 18.324], [2.996, 5.014, 5.388], [9.99, 4.188, 11.804], [7.029, 8.676, 13.179], [0.675, 8.084, 12.925], [8.732, 7.017, 15.506], [1.563, 6.036, 7.119], [8.874, 6.274, 10.616], [8.714, 1.457, 17.473], [9.256, 2.443, 7.673], [2.486, 1.594, 9.113], [5.19, 9.736, 16.884], [8.118, 1.306, 7.562], [8.184, 2.408, 11.104], [4.063, 2.204, 12.994], [5.619, 5.34, 8.659], [5.722, 1.764, 11.092], [9.617, 2.607, 11.786], [1.089, 8.814, 11.556], [3.418, 9.474, 7.642], [2.417, 0.589, 11.896], [8.483, 7.932, 8.587], [9.706, 1.336, 16.202], [4.455, 5.193, 6.091], [5.246, 6.572, 5.729], [1.819, 4.564, 6.456], [5.46, 4.401, 16.175], [4.248, 5.209, 7.749], [5.225, 1.192, 12.54], [1.411, 2.527, 9.973], [1.628, 2.495, 13.752], [9.472, 2.074, 13.3], [0.328, 7.123, 9.052], [6.081, 7.929, 10.87], [9.42, 8.538, 15.355], [2.286, 3.128, 11.211], [0.644, 3.569, 8.96], [4.739, 2.2, 7.805], [10.146, 8.079, 6.678], [4.772, 8.794, 7.067], [6.416, 9.206, 11.79], [6.522, 4.073, 8.14], [7.016, 1.912, 6.528], [3.622, 9.763, 9.245], [6.17, 6.789, 8.187], [7.396, 10.269, 11.07], [5.922, 2.996, 7.049], [5.887, 7.631, 6.814], [7.171, 1.302, 10.557], [8.675, 8.676, 7.161], [6.278, 0.983, 13.692], [8.685, 10.321, 7.21], [0.166, 1.825, 10.788], [0.257, 4.085, 6.353], [2.465, 3.141, 6.977], [9.944, 8.734, 13.806], [2.119, 8.528, 7.495], [7.323, 1.287, 8.976], [10.026, 3.853, 7.806], [3.101, 0.407, 6.909], [5.366, 3.873, 5.789], [4.979, 6.753, 11.227], [0.922, 7.451, 7.558], [9.45, 5.7, 12.031], [8.223, 5.688, 13.05], [9.201, 5.213, 8.206], [2.531, 2.088, 12.475], [5.271, 5.484, 10.216], [3.167, 1.871, 7.657], [7.318, 8.254, 6.324], [9.745, 2.416, 23.082], [8.39, 9.42, 24.543], [3.14, 5.916, 24.552], [8.39, 5.915, 24.544], [9.758, 5.915, 23.075], [7.088, 4.163, 24.182], [9.758, 9.417, 23.074], [6.771, 3.749, 19.839], [4.413, 5.61, 16.385], [7.087, 9.227, 20.369], [1.843, 7.666, 24.182], [7.095, 7.666, 24.174], [1.592, 0.472, 19.941], [8.332, 0.68, 22.592], [5.94, 2.418, 24.61], [8.113, 0.463, 20.488], [8.166, 5.558, 16.723], [3.082, 4.158, 22.601], [1.56, 2.787, 16.429], [1.835, 0.668, 24.189], [6.671, 5.005, 15.196], [3.057, 7.774, 16.443], [9.757, 4.185, 15.925], [4.573, 7.258, 18.929], [5.034, 7.834, 17.002], [0.688, 2.416, 24.612], [5.611, 4.164, 22.797], [3.173, 1.52, 16.546], [2.991, 4.218, 20.426], [4.506, 5.916, 23.08], [0.362, 4.164, 22.799], [5.95, 5.921, 24.602], [9.601, 9.483, 21.004], [9.208, 2.37, 20.978], [3.094, 7.668, 22.598], [5.61, 0.67, 22.798], [4.493, 2.417, 23.089], [1.884, 0.044, 17.203], [3.406, 0.676, 20.313], [4.456, 5.802, 20.962], [5.951, 9.415, 24.604], [1.767, 8.096, 19.291], [5.62, 7.668, 22.786], [7.131, 1.58, 17.175], [7.088, 0.669, 24.181], [0.246, 8.657, 16.319], [4.505, 9.418, 23.082], [8.358, 7.807, 20.471], [3.131, 2.419, 24.57], [3.316, 7.578, 20.443], [8.332, 4.157, 22.593], [8.618, 4.17, 20.325], [0.698, 5.92, 24.606], [4.113, 9.399, 20.938], [3.139, 9.419, 24.554], [3.953, 2.477, 21.01], [0.362, 0.67, 22.799], [3.08, 0.68, 22.603], [5.801, 5.583, 19.23], [5.885, 7.82, 15.211], [1.837, 4.163, 24.188], [8.382, 2.418, 24.561], [6.81, 6.74, 17.709], [0.372, 7.667, 22.789], [1.987, 6.016, 20.666], [8.345, 7.668, 22.588], [5.797, 2.436, 18.51], [0.537, 6.412, 19.294], [9.672, 7.854, 18.941], [0.698, 9.413, 24.605], [9.018, 0.293, 18.598], [1.307, 5.645, 17.537], [6.386, 1.22, 19.904], [0.209, 6.556, 12.586], [4.733, 2.946, 16.191], [1.953, 8.143, 13.957], [3.267, 0.269, 15.017], [2.067, 9.28, 15.619], [2.392, 5.916, 15.669], [4.315, 4.129, 18.93], [0.001, 2.588, 14.881], [8.318, 9.577, 15.795], [1.22, 3.835, 19.512], [3.536, 7.457, 11.07], [5.224, 6.22, 12.729], [6.768, 6.701, 13.856], [3.991, 1.401, 18.425], [4.916, 10.018, 12.053], [9.763, 5.894, 20.935], [6.443, 10.01, 15.173], [0.448, 9.721, 18.674], [2.943, 9.369, 11.064], [0.351, 3.819, 17.701], [6.494, 4.277, 17.481], [7.278, 6.094, 20.438]]}, "structure_after_r2SCAN": {"cell_angstrom": [10.5, 10.5, 30.0], "elements": "O Si O O O O Si O O O Si O O O Si O O Si O Si O Si O O O Si O Si Si O Si Si O O O O Si O O O O O Si O O O O O Si Si Si Si O O O O O O O O Si O O Si Si Si O O Si O Si O Hf O O O Hf Hf Hf O O O Hf Hf O O O Hf Hf O O Hf O O O O Hf O O Hf Hf Hf O O O O O O Hf O Hf O O O O O Hf O Hf Hf O Hf O Hf O O O O O O Hf O Hf O O O O O Hf Hf O O O O O O O O O Sn Sn O Sn O O O O Sn O O O Lu Lu Sn Sn O O", "tags": "10101111011001011011101010001011110111000010000100101010010000010110110022222221112212211212111112211222112221112121212121212121221122121211121111111111111111111111111", "positions_angstrom": [[9.668, 4.903, 18.366], [9.276, 6.598, 9.105], [9.592, 2.434, 18.182], [2.996, 5.014, 5.388], [9.991, 4.077, 11.837], [7.171, 8.621, 13.244], [1.011, 7.655, 13.182], [9.185, 6.706, 15.701], [1.563, 6.036, 7.119], [8.943, 6.24, 10.634], [9.112, 1.093, 17.362], [9.256, 2.443, 7.673], [2.486, 1.594, 9.113], [5.583, 9.769, 16.92], [8.118, 1.306, 7.562], [8.227, 2.328, 11.128], [4.174, 2.138, 13.018], [5.619, 5.34, 8.659], [5.774, 1.657, 11.106], [9.672, 2.492, 11.779], [1.652, 8.69, 12.186], [3.418, 9.474, 7.642], [2.568, 0.605, 11.764], [8.483, 7.932, 8.587], [10.113, 0.947, 16.076], [4.455, 5.193, 6.091], [5.246, 6.572, 5.729], [1.819, 4.564, 6.456], [5.704, 4.066, 15.96], [4.248, 5.209, 7.749], [5.338, 1.121, 12.577], [1.445, 2.539, 9.954], [1.759, 2.524, 13.636], [9.58, 1.859, 13.264], [0.328, 7.123, 9.052], [6.253, 7.844, 10.941], [9.769, 8.223, 15.588], [2.374, 3.153, 11.16], [0.644, 3.569, 8.96], [4.739, 2.2, 7.805], [10.146, 8.079, 6.678], [4.772, 8.794, 7.067], [6.566, 9.138, 11.839], [6.522, 4.073, 8.14], [7.016, 1.912, 6.528], [3.622, 9.763, 9.245], [6.17, 6.789, 8.187], [7.502, 10.207, 11.082], [5.922, 2.996, 7.049], [5.887, 7.631, 6.814], [7.226, 1.233, 10.553], [8.675, 8.676, 7.161], [6.416, 0.924, 13.711], [8.685, 10.321, 7.21], [0.242, 1.779, 10.774], [0.257, 4.085, 6.353], [2.465, 3.141, 6.977], [10.397, 8.432, 14.083], [2.119, 8.528, 7.495], [7.323, 1.287, 8.976], [10.026, 3.853, 7.806], [3.101, 0.407, 6.909], [5.366, 3.873, 5.789], [5.099, 6.7, 11.221], [0.922, 7.451, 7.558], [9.552, 5.614, 12.002], [8.431, 5.781, 13.12], [9.201, 5.213, 8.206], [2.676, 2.084, 12.377], [5.36, 5.424, 10.238], [3.167, 1.871, 7.657], [7.318, 8.254, 6.324], [10.171, 2.141, 23.033], [8.816, 9.145, 24.494], [3.565, 5.641, 24.504], [8.816, 5.641, 24.495], [10.184, 5.64, 23.026], [7.514, 3.889, 24.133], [10.183, 9.142, 23.025], [7.163, 3.476, 19.627], [4.493, 5.155, 15.907], [7.475, 8.942, 20.276], [2.269, 7.391, 24.134], [7.521, 7.392, 24.125], [1.99, 0.244, 20.039], [8.757, 0.405, 22.543], [6.366, 2.143, 24.562], [8.479, 0.193, 20.436], [8.447, 5.218, 16.688], [3.507, 3.884, 22.552], [1.899, 2.557, 16.366], [2.261, 0.393, 24.141], [6.878, 4.814, 15.052], [3.58, 7.723, 16.548], [10.001, 3.884, 15.829], [4.871, 6.945, 18.827], [5.601, 7.882, 17.182], [1.113, 2.141, 24.563], [6.036, 3.889, 22.749], [3.454, 1.289, 16.564], [3.385, 3.956, 20.392], [4.931, 5.642, 23.031], [0.788, 3.889, 22.75], [6.376, 5.646, 24.553], [10.01, 9.221, 20.91], [9.573, 2.105, 20.889], [3.52, 7.394, 22.549], [6.035, 0.395, 22.749], [4.919, 2.143, 23.04], [2.236, -0.165, 17.371], [3.816, 0.42, 20.326], [4.838, 5.52, 20.892], [6.377, 9.14, 24.555], [2.144, 7.751, 19.223], [6.046, 7.393, 22.737], [7.54, 1.284, 16.978], [7.514, 0.394, 24.132], [0.609, 8.376, 16.551], [4.931, 9.143, 23.033], [8.715, 7.501, 20.448], [3.557, 2.144, 24.522], [3.681, 7.304, 20.415], [8.758, 3.882, 22.544], [8.941, 3.907, 20.336], [1.124, 5.645, 24.557], [4.516, 9.108, 20.852], [3.565, 9.144, 24.505], [4.381, 2.238, 20.948], [0.787, 0.396, 22.75], [3.506, 0.405, 22.554], [6.149, 5.301, 19.201], [6.205, 7.673, 15.339], [2.263, 3.888, 24.14], [8.808, 2.143, 24.512], [7.172, 6.49, 17.726], [0.798, 7.392, 22.74], [2.364, 5.739, 20.675], [8.771, 7.394, 22.54], [6.162, 2.137, 18.363], [0.908, 6.06, 19.293], [10.048, 7.499, 18.957], [1.123, 9.139, 24.556], [9.364, -0.029, 18.531], [1.54, 5.444, 17.233], [6.786, 0.947, 19.746], [0.422, 6.337, 12.5], [5.076, 2.568, 16.076], [2.162, 7.24, 14.395], [3.322, 0.02, 14.951], [2.304, 9.103, 15.814], [2.786, 6.041, 15.886], [4.642, 3.899, 18.845], [0.21, 2.305, 14.782], [8.635, 9.257, 15.932], [1.59, 3.798, 19.311], [3.694, 7.428, 10.99], [5.277, 6.182, 12.753], [6.844, 6.597, 13.838], [4.301, 1.225, 18.409], [5.05, 9.927, 12.116], [10.15, 5.595, 20.882], [6.864, 10.012, 15.208], [0.788, 9.424, 18.908], [3.185, 9.353, 11.107], [0.635, 3.536, 17.582], [6.684, 4.048, 17.304], [7.635, 5.777, 20.433]]}, "run_times": ["melt and quench of 2 cells with the learned potential PET-MAD, 64 runs (167 atoms): 2,305 to 6,877 s each on 4 vCPUs (AMD EPYC, Intel Xeon).", "r²SCAN relaxation, 128 runs (167 atoms): 154 to 1,148 s each on 16 vCPUs (AMD EPYC, Intel Xeon).", "HSE06 single point, 4 runs (167 atoms): 559 to 958 s each on 16 vCPUs (AMD EPYC, Intel Xeon)."]}